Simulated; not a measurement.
{"material": "amorphous SiO₂/largely crystalline HfO₂ with an oxide layer of 75% Lu and 25% V", "family": "dipole layers between amorphous silica and largely crystalline hafnia", "design": {"dopant": "Lu", "codopant": "V", "share": 25}, "added_cations_1e14_per_cm2": {"Lu": 5.44, "V": 1.81}, "method": "Learned potentials made this structure. NEP89 quenched the two films, and PET-MAD relaxed them, and then, with every mass set to 25 u, melted the middle of the stack at 5000 K, held it at 3200 K for 4.5 ps, cooled it to 1400 K in 9 ps and then to 100 K, and relaxed it. r²SCAN at 500 eV (PAW, Γ point, dipole correction) then relaxed it for up to 12 steps, towards 0.12 eV/Å. Atoms tagged 0 stayed where the potentials put them, and those tagged 2 moved as one body. The undoped stacks' and crystalline oxides' values were calculated beforehand in the DFT code, with the same PAW files. A threshold shift is the vacuum step of a blank, which is the same stack with a layer of HfO₂, less this stack's.", "check_against_measurements": "This method missed its check: for six elements, differences between mean shifts were 0.32 V off, where 0.25 was allowed and predicting no change gives 0.44. That supports a large change's direction, and not its size. The other quantities are unchecked. No measured shift was compared for Lu. No measured shift was compared for V.", "limits": "There is no silicon channel, gate metal or fixed charge, and the layer was put at the interface by hand. The potentials have no explicit long-range electrostatics. PET-MAD's energies favour large dipoles more than r²SCAN's do, so it probably exaggerates differences between layers. The slab's free faces can set its gap. The melt's height is fixed by an assumed volume for each oxide, which the added thickness mostly repeats.", "note": "This is one small glass. Its step scatters from glass to glass by 0.6 to 1.2 V, depending on the layer, so only the mean of many is a prediction. A state's shares are as the DFT code divides it among the atoms, and another division would give other shares.", "zero_of_the_shifts": "The blank only adds HfO₂ to HfO₂, which should shift nothing, yet its vacuum step lies 0.26 ± 0.05 V from that of the stack with no layer, for an unknown cause. So the zero of these shifts is unsure by about that much, and those from the blank were mostly more negative than the measured ones. This layer's mean shift is negative from the blank and positive from the stack with no layer, so the calculation doesn't show which way it moves a threshold.", "threshold_shift_of_all_cells_V": {"mean": -0.107, "standard_error": 0.081, "cells": 127, "mean_from_the_stack_with_no_layer": 0.166}, "r2SCAN": {"vacuum_step_hafnia_less_silica_eV": -1.463, "slab_gap_eV": 2.225, "highest_filled_state_shares": {"O": 0.86, "Si": 0.0, "Hf": 0.03, "Lu": 0.11, "V": 0.0}, "lowest_empty_state_shares": {"O": 0.28, "Si": 0.01, "Hf": 0.0, "Lu": 0.01, "V": 0.71}, "threshold_shift_V": -0.391, "largest_force_left_eV_per_angstrom": 0.108, "dopants": {"Lu": {"effective_coordination_number": 5.12, "oxygen_bond_angstrom": 2.188, "share_of_its_oxygens_on_Si": 0.58, "share_of_its_oxygens_on_Hf": 0.54}, "V": {"effective_coordination_number": 3.86, "oxygen_bond_angstrom": 1.706, "share_of_its_oxygens_on_Si": 0.29, "share_of_its_oxygens_on_Hf": 0.14}}, "Si_O_Si_bridges": 40, "oxygens_on_one_Si": 16, "O_O_bonds": 0}, "structure_from_the_learned_potentials": {"cell_angstrom": [10.5, 10.5, 29.0], "elements": "O O O O O O O O O O Si O O Si O Si O Si Si Si O O Si O Si Si O O O O O O O O O Si Si Si Si O O O O Si Si Si Si O O O O O O Si O Si Si Si O Si Si O O O Si O O O O O O O Hf O O Hf O O O Hf Hf O Hf O Hf Hf Hf Hf O Hf O O Hf O O O Hf Hf Hf O O O O O O O O O O O O Hf Hf O Hf Hf O O O Hf O O Hf O O O O O Hf O O O O O O Hf O O Hf O O O O Hf Lu O O V O Lu Lu Lu O O O O O Lu O O V O Lu O O O", "tags": "0000001010011001100101110011100000010111111100110101001010111010101111111112112222111122112121221122222111122212112212111111212121221221221122221111111111111111111111", "positions_angstrom": [[5.554, 1.892, 6.066], [6.562, 4.452, 5.558], [10.26, 9.547, 7.504], [0.335, 1.472, 8.622], [4.855, 10.169, 7.431], [3.696, 0.195, 5.09], [0.425, 3.477, 13.869], [0.95, 10.071, 5.177], [1.369, 8.371, 12.128], [6.982, 8.707, 7.532], [5.445, 3.518, 6.36], [4.727, 3.962, 16.519], [4.048, 6.343, 10.706], [2.313, 3.588, 5.994], [0.058, 5.784, 7.769], [3.51, 7.124, 9.376], [9.5, 6.983, 15.063], [0.138, 5.9, 6.155], [1.889, 1.726, 8.226], [1.855, 8.907, 13.553], [4.656, 7.613, 8.336], [2.458, 6.123, 8.671], [0.138, 3.057, 15.423], [7.984, 3.483, 9.176], [2.177, 0.62, 5.55], [10.296, 10.442, 8.832], [7.388, 8.226, 13.755], [5.66, 5.223, 12.493], [7.159, 5.898, 14.827], [8.821, 9.131, 5.473], [3.919, 3.954, 5.903], [5.776, 3.847, 7.95], [0.394, 7.495, 5.805], [2.238, 0.575, 7.159], [6.264, 9.827, 5.29], [5.879, 0.323, 10.894], [7.304, 8.705, 5.918], [3.482, 2.243, 10.847], [0.898, 5.837, 9.142], [2.94, 8.043, 14.365], [8.741, 0.528, 9.117], [6.274, 3.238, 14.229], [2.737, 8.453, 9.894], [5.027, 5.101, 10.989], [7.601, 5.665, 6.0], [6.919, 4.729, 8.754], [8.23, 1.955, 9.852], [4.468, 1.043, 11.388], [7.612, 5.646, 7.623], [6.311, 5.42, 10.044], [9.173, 5.46, 5.554], [9.225, 2.176, 11.09], [2.057, 3.175, 7.542], [10.387, 9.056, 5.961], [0.486, 9.788, 10.112], [5.102, 0.3, 5.946], [6.929, 9.815, 13.72], [5.566, 8.991, 8.296], [0.7, 4.62, 10.135], [1.247, 8.435, 10.535], [7.914, 7.348, 15.013], [7.103, 7.134, 5.464], [5.558, 10.046, 14.561], [1.957, 2.213, 5.128], [0.171, 7.908, 15.695], [1.336, 4.87, 5.644], [5.694, 9.593, 9.82], [6.685, 10.246, 12.189], [2.17, 2.478, 11.799], [0.424, 7.184, 9.962], [2.953, 1.712, 9.427], [6.701, 1.548, 10.264], [4.648, 2.832, 18.46], [8.342, 4.463, 12.744], [6.584, 9.165, 18.601], [1.235, 7.125, 22.378], [6.425, 6.575, 18.35], [8.179, 1.484, 20.07], [8.234, 5.759, 23.853], [9.985, 4.46, 23.482], [4.737, 1.876, 22.38], [4.737, 5.756, 23.85], [9.981, 5.376, 19.818], [8.913, 9.279, 19.505], [1.287, 2.927, 18.576], [8.168, 7.774, 18.477], [6.483, 9.709, 23.48], [6.487, 4.463, 23.48], [0.76, 1.499, 15.334], [6.313, 0.341, 19.705], [6.483, 8.236, 22.088], [10.044, 3.973, 18.309], [1.234, 1.874, 22.382], [1.283, 4.325, 20.085], [1.233, 8.565, 23.903], [8.233, 0.507, 23.857], [4.753, 8.085, 18.56], [10.025, 0.305, 19.82], [9.983, 9.71, 23.48], [2.986, 2.986, 22.096], [9.985, 2.986, 22.094], [8.232, 8.566, 23.9], [4.738, 3.316, 23.907], [3.075, 6.686, 18.158], [9.971, 6.78, 18.337], [4.641, 6.842, 20.272], [4.738, 4.276, 19.954], [4.731, 0.507, 23.852], [9.985, 8.236, 22.09], [2.985, 8.237, 22.09], [1.274, 1.621, 20.271], [8.234, 7.124, 22.375], [3.039, 5.472, 19.846], [8.02, 0.852, 17.462], [4.734, 7.124, 22.376], [2.986, 4.46, 23.482], [6.596, 3.538, 18.306], [1.235, 5.755, 23.851], [2.948, 4.151, 18.203], [6.562, 5.216, 19.811], [1.34, 6.884, 20.164], [9.174, 2.833, 16.067], [1.318, 7.952, 18.388], [1.151, 9.569, 19.695], [8.236, 3.317, 23.907], [5.004, 8.508, 16.627], [9.982, 5.707, 21.895], [4.611, 9.606, 19.983], [8.235, 1.874, 22.382], [2.899, 1.616, 18.237], [1.234, 3.314, 23.91], [2.977, 0.458, 21.896], [4.013, 1.618, 15.215], [2.985, 5.709, 21.896], [9.98, 0.458, 21.897], [2.904, 0.185, 19.662], [4.734, 8.564, 23.904], [6.482, 0.458, 21.896], [8.444, 2.732, 18.224], [4.749, 1.659, 20.234], [1.232, 0.506, 23.854], [6.486, 5.708, 21.893], [6.487, 2.987, 22.093], [2.983, 9.712, 23.481], [3.701, 9.645, 15.498], [10.395, 8.958, 16.951], [8.015, 0.032, 14.716], [4.686, 3.161, 15.046], [7.735, 8.154, 16.411], [2.232, 1.962, 13.856], [6.559, 10.102, 16.552], [9.623, 0.422, 16.122], [10.371, 1.401, 18.14], [2.938, 9.262, 18.009], [8.198, 6.728, 20.257], [2.464, 10.406, 13.619], [4.324, 3.659, 10.796], [2.731, 5.318, 16.35], [5.51, 1.013, 17.924], [1.344, 6.999, 16.331], [6.966, 4.723, 13.538], [1.239, 3.817, 16.368], [0.044, 3.53, 11.726], [0.507, 8.975, 14.513], [8.304, 4.207, 19.978], [3.436, 3.996, 14.298]]}, "structure_after_r2SCAN": {"cell_angstrom": [10.5, 10.5, 29.0], "elements": "O O O O O O O O O O Si O O Si O Si O Si Si Si O O Si O Si Si O O O O O O O O O Si Si Si Si O O O O Si Si Si Si O O O O O O Si O Si Si Si O Si Si O O O Si O O O O O O O Hf O O Hf O O O Hf Hf O Hf O Hf Hf Hf Hf O Hf O O Hf O O O Hf Hf Hf O O O O O O O O O O O O Hf Hf O Hf Hf O O O Hf O O Hf O O O O O Hf O O O O O O Hf O O Hf O O O O Hf Lu O O V O Lu Lu Lu O O O O O Lu O O V O Lu O O O", "tags": "0000001010011001100101110011100000010111111100110101001010111010101111111112112222111122112121221122222111122212112212111111212121221221221122221111111111111111111111", "positions_angstrom": [[5.554, 1.892, 6.066], [6.562, 4.452, 5.558], [10.26, 9.547, 7.504], [0.335, 1.472, 8.622], [4.855, 10.169, 7.431], [3.696, 0.195, 5.09], [0.349, 3.32, 13.901], [0.95, 10.071, 5.177], [1.255, 8.262, 12.105], [6.982, 8.707, 7.532], [5.445, 3.518, 6.36], [4.68, 3.698, 16.554], [4.054, 6.311, 10.698], [2.313, 3.588, 5.994], [0.058, 5.784, 7.769], [3.516, 7.107, 9.377], [9.45, 6.774, 15.023], [0.138, 5.9, 6.155], [1.889, 1.726, 8.226], [1.78, 8.742, 13.531], [4.656, 7.613, 8.336], [2.467, 6.111, 8.663], [0.043, 2.845, 15.432], [7.971, 3.462, 9.172], [2.177, 0.62, 5.55], [10.296, 10.442, 8.832], [7.359, 8.045, 13.735], [5.6, 5.113, 12.511], [7.075, 5.717, 14.832], [8.821, 9.131, 5.473], [3.919, 3.954, 5.903], [5.776, 3.847, 7.95], [0.394, 7.495, 5.805], [2.238, 0.575, 7.159], [6.264, 9.827, 5.29], [5.876, 0.288, 10.917], [7.304, 8.705, 5.918], [3.475, 2.211, 10.85], [0.911, 5.819, 9.128], [2.877, 7.846, 14.288], [8.74, 0.518, 9.112], [6.224, 3.057, 14.213], [2.731, 8.418, 9.923], [5.019, 5.058, 10.978], [7.601, 5.665, 6.0], [6.919, 4.729, 8.754], [8.228, 1.938, 9.849], [4.467, 1.018, 11.398], [7.612, 5.646, 7.623], [6.324, 5.394, 10.064], [9.173, 5.46, 5.554], [9.244, 2.156, 11.071], [2.057, 3.175, 7.542], [10.387, 9.056, 5.961], [0.497, 9.778, 10.101], [5.102, 0.3, 5.946], [6.876, 9.631, 13.721], [5.566, 8.991, 8.296], [0.728, 4.605, 10.132], [1.219, 8.4, 10.51], [7.866, 7.15, 14.989], [7.103, 7.134, 5.464], [5.499, 9.79, 14.569], [1.957, 2.213, 5.128], [0.125, 7.674, 15.689], [1.336, 4.87, 5.644], [5.699, 9.583, 9.819], [6.637, 10.141, 12.213], [2.177, 2.43, 11.824], [0.4, 7.168, 9.907], [2.942, 1.682, 9.433], [6.726, 1.518, 10.334], [4.56, 2.543, 18.488], [8.276, 4.366, 12.728], [6.503, 8.871, 18.617], [1.138, 6.81, 22.394], [6.338, 6.289, 18.354], [8.09, 1.197, 20.092], [8.138, 5.444, 23.869], [9.889, 4.145, 23.498], [4.641, 1.561, 22.396], [4.641, 5.441, 23.866], [9.888, 5.089, 19.833], [8.825, 8.99, 19.511], [1.196, 2.644, 18.603], [8.079, 7.485, 18.484], [6.387, 9.394, 23.496], [6.391, 4.148, 23.496], [0.677, 1.298, 15.315], [6.222, 0.044, 19.717], [6.387, 7.921, 22.104], [9.954, 3.688, 18.347], [1.138, 1.559, 22.398], [1.196, 4.032, 20.114], [1.137, 8.25, 23.919], [8.136, 0.192, 23.873], [4.666, 7.797, 18.563], [9.928, 0.016, 19.839], [9.886, 9.395, 23.496], [2.889, 2.67, 22.112], [9.889, 2.671, 22.11], [8.135, 8.25, 23.916], [4.642, 3.001, 23.923], [2.988, 6.407, 18.171], [9.886, 6.495, 18.343], [4.565, 6.534, 20.279], [4.64, 3.971, 19.983], [4.635, 0.192, 23.868], [9.889, 7.921, 22.106], [2.888, 7.922, 22.106], [1.178, 1.325, 20.286], [8.138, 6.809, 22.391], [2.95, 5.18, 19.862], [7.942, 0.593, 17.481], [4.638, 6.809, 22.392], [2.89, 4.145, 23.498], [6.499, 3.26, 18.337], [1.139, 5.44, 23.867], [2.86, 3.864, 18.221], [6.46, 4.929, 19.826], [1.25, 6.59, 20.177], [9.089, 2.6, 16.087], [1.225, 7.676, 18.41], [1.052, 9.278, 19.714], [8.139, 3.002, 23.923], [4.909, 8.26, 16.638], [9.886, 5.392, 21.911], [4.519, 9.308, 19.982], [8.139, 1.558, 22.398], [2.808, 1.331, 18.256], [1.138, 2.999, 23.926], [2.881, 0.143, 21.912], [3.958, 1.406, 15.194], [2.888, 5.394, 21.912], [9.884, 0.143, 21.913], [2.812, -0.108, 19.67], [4.638, 8.249, 23.92], [6.386, 0.143, 21.912], [8.347, 2.461, 18.244], [4.657, 1.354, 20.248], [1.135, 0.19, 23.87], [6.39, 5.393, 21.909], [6.391, 2.672, 22.109], [2.887, 9.396, 23.497], [3.627, 9.397, 15.486], [10.323, 8.69, 16.962], [7.947, -0.171, 14.742], [4.643, 2.952, 15.051], [7.67, 7.91, 16.408], [2.171, 1.796, 13.86], [6.493, 9.841, 16.566], [9.575, 0.186, 16.138], [10.288, 1.114, 18.152], [2.836, 8.987, 18.033], [8.098, 6.441, 20.263], [2.386, 10.237, 13.604], [4.31, 3.624, 10.757], [2.658, 5.038, 16.374], [5.415, 0.72, 17.94], [1.291, 6.751, 16.311], [6.895, 4.555, 13.536], [1.146, 3.573, 16.396], [0.052, 3.511, 11.738], [0.465, 8.777, 14.538], [8.207, 3.924, 20.006], [3.379, 3.812, 14.336]]}, "run_times": ["melt and quench of 2 cells with the learned potential PET-MAD, 64 runs (166 atoms): 2,154 to 5,784 s each on 4 vCPUs (AMD EPYC, Intel Xeon).", "r²SCAN relaxation, 128 runs (166 atoms): 105 to 1,331 s each on 16 vCPUs (AMD EPYC, Intel Xeon).", "HSE06 single point, 4 runs (166 atoms): 448 to 877 s each on 16 vCPUs (AMD EPYC, Intel Xeon)."]}